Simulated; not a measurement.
{"formula": "Li8SiO6", "space_group": "P6_3cm", "property": "electric field gradients and quadrupole couplings", "method": {"name": "r²SCAN", "program": "dft", "known_error": "In our tests on 74 crystals, 83 quadrupole couplings of various elements lay typically 10% from the measured ones, and within 25% four times in five, though small ones can be far off."}, "notes": ["The gradients are for atoms at rest. Vzz is the tensor's principal value of largest size. A coupling is the size of eQVzz/h, for the isotope's tabulated quadrupole moment Q (Stone, IAEA, INDC(NDS)-0833, 2021). A site's number counts its element's sites in the structure's order.", "The remaining notes are on the crystal's structure and ground state.", "The gap in r²SCAN is typically 20 to 30% too narrow, by our tests."], "structure": {"cell": {"a": 5.389, "c": 10.572}, "sites": [["Li", "4b", "1/3", "2/3", 0], ["Li", "6c", 0.3087, 0, 0.1416], ["Li", "6c", 0.3931, 0, 0.7822], ["Si", "2a", 0, 0, 0.4122], ["O", "2a", 0, 0, 0.2545], ["O", "4b", "1/3", "2/3", 0.1921], ["O", "6c", 0.2887, 0, 0.9587]], "relaxed_in": "r²SCAN", "starting_structure": "a measured one from the Crystallography Open Database"}, "values": {"sites": {"Li1": {"Vzz_1e21_V_per_m2": -0.006, "asymmetry": 0.0, "Vzz_axis": "along c (towards a neighbouring O)", "isotope": "7Li", "quadrupole_coupling_size_MHz": 0.0056, "highest_NQR_line_MHz": 0.0028}, "Li2": {"Vzz_1e21_V_per_m2": -0.132, "asymmetry": 0.47, "Vzz_axis": "at right angles to c", "isotope": "7Li", "quadrupole_coupling_size_MHz": 0.128, "highest_NQR_line_MHz": 0.066}, "Li3": {"Vzz_1e21_V_per_m2": 0.33, "asymmetry": 0.49, "Vzz_axis": "at 83° to its shortest bond (to O)", "isotope": "7Li", "quadrupole_coupling_size_MHz": 0.316, "highest_NQR_line_MHz": 0.164}, "Si": {"Vzz_1e21_V_per_m2": 1.44, "asymmetry": 0.0}, "O1": {"Vzz_1e21_V_per_m2": 4.62, "asymmetry": 0.0, "isotope": "17O", "quadrupole_coupling_size_MHz": 2.86, "highest_NQR_line_MHz": 0.857}, "O2": {"Vzz_1e21_V_per_m2": 0.94, "asymmetry": 0.0, "isotope": "17O", "quadrupole_coupling_size_MHz": 0.583, "highest_NQR_line_MHz": 0.175}, "O3": {"Vzz_1e21_V_per_m2": 4.28, "asymmetry": 0.26, "isotope": "17O", "quadrupole_coupling_size_MHz": 2.65, "highest_NQR_line_MHz": 0.785}}}, "ground_state": {"method": "r²SCAN", "program": "dft", "energy_above_hull_meV_per_atom": 0, "magnetic_order": "none"}, "run_times": {"this_property": ["r²SCAN single point with electric field gradients (30 atoms, 196 k-points): 14 s on 4 vCPUs (AMD EPYC)."]}}